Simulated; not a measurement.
{"formula": "Sr2CuNpO6", "space_group": "C2/m", "property": "refractive index and optical absorption", "method": {"name": "r²SCAN by independent particles, moved to HSE06's gap, without excitons, local fields, phonons or spin–orbit coupling", "program": "dft", "known_error": "We have no test on magnets, and in our tests on 54 other crystals with direct gaps over 1.2 eV, it missed the refractive index measured below the gap by 3% on average."}, "notes": ["Spin–orbit coupling, which is left out, splits a partly filled f shell, and may change the gap and this spectrum markedly.", "The onsets share the error of HSE06's gap. We have no test on such magnets, and in our tests on four magnetic dioxides of actinides HSE06 missed the measured gap by 0.3 eV on average.", "The remaining notes are on the crystal's structure and ground state.", "A partly filled 5f shell has several states in r²SCAN, and a calculation can end in one that is up to 0.1 eV per atom above the lowest, with another gap and another ranking of the magnetic orders.", "The ground state's moments on neptunium are the spins alone, without the orbital moments that spin–orbit coupling brings. The real moments on neptunium, and their order, may be quite different, or they may vanish.", "r²SCAN puts the filled 5f levels of neptunium too high and the empty ones too low, so the real gap may be much wider than r²SCAN's, as it was by 1.5 to 2 eV in our tests of three dioxides.", "r²SCAN can choose the wrong magnetic order, or give one to a crystal that really has none."], "caution": "Some of these results are doubtful; see the notes after them.", "structure": {"cell": {"a": 10.228, "b": 5.59, "c": 5.674, "beta": 121.77}, "sites": [["Sr", "4i", 0.2553, 0, 0.7776], ["Cu", "2a", 0, 0, 0], ["Np", "2d", 0, 0.5, 0.5], ["O", "4i", 0.2772, 0, 0.3618], ["O", "8j", 0.0455, 0.2423, 0.804]], "relaxed_in": "r²SCAN", "starting_structure": "a calculated one from the Alexandria database"}, "values": {"refractive_index_at_long_wavelengths": 2.15, "electronic_permittivity": 4.63, "refractive_index_at_589_nm": 2.24, "refractive_index_at_589_nm_by_polarisation": {"perpendicular to the bc plane": 2.14, "along b": 2.26, "along c": 2.31}, "birefringence_at_long_wavelengths": 0.121, "birefringence_at_589_nm": 0.168, "abbe_number": 17, "onset_of_direct_absorption_at_1_per_μm_eV": 3.55, "onset_above_band_gap_eV": 0.54, "onset_of_direct_absorption_at_10_per_μm_eV": 3.84, "direct_absorption_at_589_nm_per_μm": 0, "efficiency_of_an_ideal_solar_cell_0.5_μm_thick_by_direct_absorption_percent": 1.4}, "ground_state": {"method": "r²SCAN", "program": "dft", "energy_above_hull_meV_per_atom": 31, "magnetic_order": "antiferromagnetic"}, "notes_on_the_results": {"notes": ["Every transition is moved up by 1.69 eV, which makes the least direct gap 3.16 eV, as in HSE06. The band gap in HSE06 is 3.01 eV, and without phonons nothing is absorbed between the two.", "The transition across r²SCAN's least direct gap is forbidden or nearly so: its Kane energy 2|p|²/m is under 0.01 eV. No transition at that point up to 3.0 eV higher has a mean Kane energy of 1 eV.", "Direct absorption that is under 1 per μm, but can still matter in a thick piece, begins at the least direct gap of 3.16 eV.", "Some polarisation reaches 1 per μm at 3.53 eV, and at 3.82 eV all of them do, a spread of 0.29 eV. The first polarisation lies along b and the last perpendicular to the bc plane, 90° apart.", "Up to 10 eV, the mean ε₂, smoothed by 0.1 eV, has peaks of 4.7 at 4.5 eV, 5.8 at 5.0 eV and 3.2 at 6.7 eV.", "Sunlight (AM1.5G) offers 1.8 mA/cm² above the band gap of 3.01 eV, of which a film 500 nm thick on a mirror, with no reflection at its front, absorbs 0.6 by direct transitions. With only the radiative loss of a perfect absorber with that gap, a film's efficiency would be 1.4%. That is as uncertain as the absorption near the edge.", "The shift exceeds the gap that it corrects, so the strength of the absorption near the edge is uncertain. Where that absorption is strong, the index is uncertain too, even at long wavelengths. In a magnet one shift for all transitions is crude, and those within an ion's own shell, which colour many such crystals, are missing. With Np, spin–orbit coupling could lower the edge by anything from almost nothing to about 1.2 eV, and no value from this spectrum is corrected for that. If p, d or f levels of Np form a band edge, spin–orbit coupling mixes them, which can brighten a weak or forbidden transition, though not one that parity forbids, and can shrink the spread between polarisations. r²SCAN misplaces the f levels of Np, so the transitions from or to them are unreliable."]}, "run_times": {"this_property": ["HSE06 single point with band energies, 2 runs (20 atoms, 24 k-points, bands at 4 k-points, spin-polarised): 4.1 to 4.5 min each on 16 vCPUs (Intel Xeon).", "PBEsol+U single point, 2 runs (20 atoms, 8 k-points, spin-polarised): 16 s each on 4 vCPUs (Intel Xeon).", "PBEsol+U search for the lowest filling of the orbitals (20 atoms, 8 k-points, spin-polarised, light settings): 25 s on 4 vCPUs (Intel Xeon).", "r²SCAN single point with independent-particle optics, 2 runs (20 atoms, 150 k-points, spin-polarised): 2.0 min (1 k-point for the optics, 70 empty bands) and 17 min (104 empty bands, k·p interpolation between the k-points) on 16 vCPUs (Intel Xeon).", "Together these used 7.3 vCPU-hours."]}}